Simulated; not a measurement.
{"formula": "Y3CuSnSe7", "space_group": "P6_3", "property": "refractive index and optical absorption", "method": {"name": "r²SCAN by independent particles, moved to HSE06's gap, without excitons, local fields, phonons or spin–orbit coupling", "program": "dft", "known_error": "In our tests on 54 crystals with direct gaps over 1.2 eV, it missed the refractive index measured below the gap by 3% on average, while Abbe numbers were about a quarter too high, and absorption near the edge was often only half the measured."}, "notes": ["The onsets share the error of HSE06's gap. In our tests on 80 compounds of Cu or Ag, HSE06 missed the measured gap by 0.35 eV on average, and was usually too narrow.", "Coordinates of k are in the reciprocal axes of the conventional cell.", "The remaining notes are on the crystal's structure and ground state.", "r²SCAN puts Cu's and Ag's filled d levels too high, so such a compound's gap is typically 0.6 to 1.1 eV too narrow, and can close."], "caution": "Some of these results are doubtful; see the notes after them.", "structure": {"cell": {"a": 10.2, "c": 6.519}, "sites": [["Y", "6c", 0.1545, 0.3584, 0], ["Cu", "2a", 0, 0, 0.3942], ["Sn", "2b", "1/3", "2/3", 0.5707], ["Se", "2b", "1/3", "2/3", 0.1831], ["Se", "6c", 0.0802, 0.5585, 0.7513], ["Se", "6c", 0.1183, 0.2631, 0.4216]], "relaxed_in": "r²SCAN", "starting_structure": "a calculated one from the Materials Project"}, "values": {"refractive_index_at_long_wavelengths": 2.81, "electronic_permittivity": 7.9, "refractive_index_at_589_nm": 3.19, "refractive_index_at_589_nm_by_polarisation": {"across c": 3.21, "along c": 3.14}, "birefringence_at_long_wavelengths": 0.0, "birefringence_at_589_nm": 0.077, "abbe_number": null, "onset_of_direct_absorption_at_1_per_μm_eV": 2.2, "onset_above_band_gap_eV": 0.27, "onset_of_direct_absorption_at_10_per_μm_eV": 2.74, "direct_absorption_at_589_nm_per_μm": 0.21, "efficiency_of_an_ideal_solar_cell_0.5_μm_thick_by_direct_absorption_percent": 16.5}, "ground_state": {"method": "r²SCAN", "program": "dft", "energy_above_hull_meV_per_atom": 31, "magnetic_order": "none"}, "notes_on_the_results": {"notes": ["Every transition is moved up by 0.57 eV, which makes the least direct gap 1.94 eV, as in HSE06. That is also its band gap, to within 0.02 eV.", "The transition across r²SCAN's least direct gap, at a point near k = (0, 0, 0.36), is forbidden or nearly so: its Kane energy 2|p|²/m is under 0.01 eV. The first transition at that point whose mean Kane energy is 1 eV or more lies 1.83 eV higher.", "Some polarisation reaches 1 per μm at 2.16 eV, and at 2.44 eV all of them do, a spread of 0.28 eV. By axis, it is first reached at 2.16 eV across c and 2.44 eV along c.", "Up to 9 eV, the mean ε₂, smoothed by 0.1 eV, has peaks of 11 at 4.2 eV and 11 at 5.7 eV.", "Light of 589 nm lies above the direct gap, so the index there is the real part of a complex one, which we haven't tested and which can change fast with the wavelength. The mean index rises by 0.2485 from 656 to 486 nm, for an Abbe number of 8.8, which doesn't count, since the crystal absorbs at or near those wavelengths.", "Sunlight (AM1.5G) offers 16.1 mA/cm² above the band gap of 1.93 eV, of which a film 500 nm thick on a mirror, with no reflection at its front, absorbs 11.1. With only the radiative loss of a perfect absorber with that gap, a film's efficiency would be 16.5%.", "Spin–orbit coupling, which is left out, narrows the least direct gap by 0.08 eV, and may move the onsets by as much."]}, "run_times": {"this_property": ["HSE06 single point with band energies (24 atoms, 36 k-points, bands at 4 k-points): 2.2 min on 32 vCPUs (Intel Xeon).", "r²SCAN single point with independent-particle optics (24 atoms, 45 k-points, 316 bands, k·p interpolation between the k-points): 5.9 min on 4 vCPUs (Intel Xeon).", "r²SCAN single point with independent-particle optics (24 atoms, 45 k-points, 1 k-point for the optics, 66 empty bands): 2.5 min on 4 vCPUs (Intel Xeon).", "Together these used 1.7 vCPU-hours."]}}